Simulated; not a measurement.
{"formula": "Cs4Pa3UO12", "space_group": "Im-3m", "property": "band gap", "method": {"name": "HSE06, without phonons or spin–orbit coupling", "program": "dft", "known_error": "We have no test on such magnets, and in our tests on four magnetic dioxides of actinides HSE06 missed the measured gap by 0.3 eV on average."}, "notes": ["Whether the gap is direct is left open, since the calculated cell is nearly 4 copies of a smaller one, whose bands it folds together.", "Spin–orbit coupling, which is left out, splits a partly filled f shell, and may change this gap markedly.", "The remaining notes are on the crystal's structure and ground state.", "Few compounds of Pa have been made, so a missing competing phase is likelier than usual.", "A partly filled 5f shell has several states in r²SCAN, and a calculation can end in one that is up to 0.1 eV per atom above the lowest, with another gap and another ranking of the magnetic orders.", "The ground state's moments on uranium are the spins alone, without the orbital moments that spin–orbit coupling brings. The real moments on uranium, and their order, may be quite different, or they may vanish.", "r²SCAN puts the filled 5f levels of uranium too high and the empty ones too low, so the real gap may be much wider than r²SCAN's, as it was by 1.5 to 2 eV in our tests of three dioxides.", "r²SCAN can choose the wrong magnetic order, or give one to a crystal that really has none."], "caution": "The crystal's structure or ground state is in some doubt; see the notes after the results.", "structure": {"cell": {"a": 8.838}, "sites": [["Cs", "8c", 0.25, 0.25, 0.25], ["Pa", "6b", 0, 0.5, 0.5], ["U", "2a", 0, 0, 0], ["O", "12d", 0.25, 0, 0.5], ["O", "12e", 0.2486, 0, 0]], "relaxed_in": "r²SCAN", "starting_structure": "a calculated one from the Alexandria database"}, "values": {"band_gap_eV": 3.96, "gap_type": null, "least_direct_gap_eV": null, "band_gap_with_spin_orbit_eV": null}, "ground_state": {"method": "r²SCAN", "program": "dft", "energy_above_hull_meV_per_atom": 4, "band_gap_eV": 1.8, "band_gap_with_spin_orbit_eV": 1.4, "magnetic_order": "ferromagnetic", "kind_of_order_is_decided_in_this_method": false}, "notes_on_the_results": {"notes": ["HSE06 with spin–orbit coupling isn't set up here for magnets. The change that the coupling makes in r²SCAN would leave a gap of 3.56 eV, but what it does to this partly filled shell there needn't hold in HSE06.", "The remaining notes are on the crystal's structure and ground state.", "The magnetic order is undecided, since the lowest states are too close to rank with confidence. The spins lie 7.7 Å or more apart and hardly couple, so they would be paramagnetic at all but the lowest temperatures."]}, "run_times": {"this_property": ["HSE06 single point with band energies, 2 runs (20 atoms, 3×3×3 k-mesh, bands at 3 k-points, spin-polarised): 1.7 to 2.4 min each on 16 vCPUs (AMD EPYC).", "PBEsol+U single point, 2 runs (20 atoms, 2×2×2 k-mesh, spin-polarised): 15 to 17 s each on 4 vCPUs (Intel Xeon).", "PBEsol+U search for the lowest filling of the orbitals (20 atoms, 2×2×2 k-mesh, spin-polarised, light settings): 1.7 min on 4 vCPUs (Intel Xeon).", "Together these used 74 vCPU-minutes."]}}